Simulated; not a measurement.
{"formula": "CsRbGa2H8", "space_group": "R-3m", "property": "effective masses", "method": {"name": "r²SCAN without spin–orbit coupling or phonons, as the bare bands' conductivity masses, averaged over each edge's carriers at 300 K", "program": "The DFT code and BoltzTraP2 26.3.1", "known_error": "We have no test on bands as narrow as its holes', whose masses depend strongly on the functional, and whose real carriers often hop as small polarons, while in our tests the electrons' masses of 12 semiconductors were 8% off HSE06's."}, "notes": ["A carrier's mass is the harmonic mean over directions.", "The distance to the next band is the least at one k-point, among the states within 0.1 eV of the edge.", "Spin–orbit coupling splits a degenerate valence top, and can make the holes' density-of-states mass lighter.", "Coordinates of k are in the reciprocal axes of the conventional cell.", "The remaining notes are on the crystal's structure and ground state.", "The gap in r²SCAN is typically 20 to 30% too narrow, by our tests."], "values": {"electron_mass_mₑ": 0.61, "electron_masses_by_direction_mₑ": {"in the ab plane": 0.61, "along c": 0.6}, "electron_density_of_states_mass_mₑ": 1.4, "effective_density_of_conduction_states_at_300_K_per_cm3": 4e+19, "conduction_bottom_at": "zone-boundary point k = (0, 0.5, 1)", "distance_to_the_next_conduction_band_eV": 1.05, "hole_mass_mₑ": 3.4, "hole_masses_by_direction_mₑ": {"in the ab plane": 3.3, "along c": 3.5}, "hole_density_of_states_mass_mₑ": 4.8, "effective_density_of_valence_states_at_300_K_per_cm3": 2.6e+20, "valence_top_at": "Γ", "distance_to_the_next_valence_band_eV": 0.0}, "structure": {"cell": {"a": 5.531, "c": 25.544}, "sites": [["Cs", "3a", 0, 0, 0], ["Rb", "3b", 0, 0, 0.5], ["Ga", "6c", 0, 0, 0.2478], ["H", "6c", 0, 0, 0.3102], ["H", "18h", 0.1562, 0.8438, 0.7725]], "relaxed_in": "r²SCAN", "starting_structure": "a calculated one from the Alexandria database"}, "ground_state": {"method": "r²SCAN", "program": "dft", "energy_above_hull_meV_per_atom": 10, "magnetic_order": "none"}, "notes_on_the_results": {"notes": ["Two bands meet at the valence top, to within 5 meV."]}, "run_times": {"this_property": ["r²SCAN single point with band energies (12 atoms, 49 k-points, bands at 35 k-points): 9 s on 4 vCPUs (AMD EPYC).", "r²SCAN single point with band energies, 4 runs (12 atoms, 49 k-points): from 5 s (bands at 205 k-points) to 11 s (bands at 320 k-points) on 16 vCPUs, summing to 30 s.", "BoltzTraP2, band interpolation and Boltzmann transport (12 atoms, 6 bands, 454 irreducible k-points): 5 s on 4 vCPUs (Intel Xeon).", "Together these used 8.9 vCPU-minutes."]}}